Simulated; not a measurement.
{"material": "amorphous Si₀.₇Sc₀.₃O₁.₈₅ on GaN", "family": "amorphous insulators on GaN and silicon carbide", "design": {"channel": "GaN", "host": "Si", "guest": "Sc", "share": 0.3, "nitrogen": 0}, "what": "one periodic stack of amorphous Si₀.₇Sc₀.₃O₁.₈₅ and GaN(0001), with two interfaces", "formula": "Ga120Sc12H18N120O83Si28", "method": "Quenched from the melt with the learned potential PET-MAD, and partly relaxed in r²SCAN with the channel's inner planes held. The barriers use this stack's line-up, HSE06 edges for the channel, and dielectric-dependent PBE0 edges for the vibrating glass. The channel is two mirrored halves, whose backs are capped with hydrogen and face each other across a gap.", "check_against_measurements": {"summary": "Barriers for holes were compared with 18 photoemission values from three groups, mostly of simple oxides on GaN. A change of insulator within one group's values was 0.63 eV off, against 1.03 eV for predicting no change, but among the metal oxides alone it was hardly better than predicting no change. Barriers for electrons failed the same check (1.6 eV off, no better than no change), and oxynitrides, the interface's own dipole and the other properties are unchecked.", "properties": {"barrier for holes": {"bar": "missed, with an error in a change of 0.63 eV, where 0.5 was allowed and predicting no change gives 1.03", "least_change_taken_as_resolved": "0.65 eV"}}, "failed": {"barrier for electrons": "an error in a change of 1.63 eV, against a bar of 0.50 and 1.60 for predicting no change"}}, "known_limit": "Against 12 measured cases on GaN and SiC, ten of this method's conduction edges were within about 0.8 eV, as often high as low. MgO's was about 3 eV too low, and that of an oxide of Al and Ti 1.5 eV too high. So a change in the barrier for electrons between insulators was no better than predicting none.", "caveats": ["By our own rule, a cell is partly crystallised if its cations' strongest Bragg peak is over half a perfect crystal's. Glassy ones have 0.15 to 0.4 of it, and some lie between.", "The hybrid's gaps of these glasses can miss those of real films by about 2 eV either way. Silica's is 9.9 eV against a measured 8.9 (Afanas'ev and Stesmans, 2000), and MgO's barriers on GaN are 2.3 eV for holes and 0.1 for electrons, against a measured 1.2 and 2.8 (Supardan and colleagues, 2019)."], "against_photoemission": "This very pair wasn't compared. In the check's SiO₂ on GaN, the barrier for holes is within 0.1 eV of the median of 2 series of measurements (whose values span 1.2 eV). This design may miss by another amount.", "quench_ps": 13.8, "partly_crystallised": false, "strongest_bragg_peak_of_the_cations": 0.259, "barriers_ev": {"electrons": 2.728, "holes": 2.37}, "r2scan_gap_at_one_k_point_ev": 2.348, "largest_force_left_ev_angstrom": 0.116, "structure_from_learned_potential": {"lattice_angstrom": [[9.567, 5.524, 0.0], [-9.567, 5.524, 0.0], [0.0, 0.0, 46.704]], "sites_fractional": [["Ga", 0.9986, 0.4965, 0.5985], ["Ga", 0.1693, 0.834, 0.6002], ["Ga", 0.0014, 0.9991, 0.6027], ["Ga", 0.1666, 0.3295, 0.6013], ["Ga", 0.3366, 0.6674, 0.6013], ["Ga", 0.3363, 0.1635, 0.6007], ["Ga", 0.5006, 0.501, 0.5989], ["Ga", 0.6779, 0.8341, 0.6032], ["Ga", 0.504, 0.9992, 0.5998], ["Ga", 0.6661, 0.3322, 0.5984], ["Ga", 0.8365, 0.667, 0.5969], ["Ga", 0.8307, 0.1627, 0.603], ["N", 0.1678, 0.6653, 0.5873], ["N", 0.3366, 0.9983, 0.586], ["N", 0.1689, 0.163, 0.5879], ["N", 0.3306, 0.4985, 0.5869], ["N", 0.5079, 0.8321, 0.5884], ["N", 0.4989, 0.332, 0.5865], ["N", 0.6684, 0.6683, 0.5864], ["N", 0.837, 0.0, 0.5875], ["N", 0.6668, 0.1665, 0.5866], ["N", 0.8338, 0.4967, 0.5847], ["N", 0.0051, 0.8361, 0.5866], ["N", 0.9981, 0.3287, 0.5878], ["Ga", 0.1672, 0.6669, 0.5452], ["Ga", 0.3339, 0.0001, 0.5449], ["Ga", 0.1666, 0.1656, 0.5458], ["Ga", 0.3321, 0.4995, 0.5453], ["Ga", 0.5018, 0.833, 0.5459], ["Ga", 0.4994, 0.3327, 0.5448], ["Ga", 0.6665, 0.6678, 0.5448], ["Ga", 0.8338, 0.9998, 0.546], ["Ga", 0.6671, 0.1664, 0.5451], ["Ga", 0.8333, 0.4993, 0.5439], ["Ga", 0.0016, 0.8351, 0.545], ["Ga", 0.9992, 0.3316, 0.5456], ["N", 0.0, 0.5, 0.5314], ["N", 0.1667, 0.8333, 0.5314], ["N", 0.0, 0.0, 0.5314], ["N", 0.1667, 0.3333, 0.5314], ["N", 0.3333, 0.6667, 0.5314], ["N", 0.3333, 0.1667, 0.5314], ["N", 0.5, 0.5, 0.5314], ["N", 0.6667, 0.8333, 0.5314], ["N", 0.5, 0.0, 0.5314], ["N", 0.6667, 0.3333, 0.5314], ["N", 0.8333, 0.6667, 0.5314], ["N", 0.8333, 0.1667, 0.5314], ["Ga", 0.0, 0.5, 0.4895], ["Ga", 0.1667, 0.8333, 0.4895], ["Ga", 0.0, 0.0, 0.4895], ["Ga", 0.1667, 0.3333, 0.4895], ["Ga", 0.3333, 0.6667, 0.4895], ["Ga", 0.3333, 0.1667, 0.4895], ["Ga", 0.5, 0.5, 0.4895], ["Ga", 0.6667, 0.8333, 0.4895], ["Ga", 0.5, 0.0, 0.4895], ["Ga", 0.6667, 0.3333, 0.4895], ["Ga", 0.8333, 0.6667, 0.4895], ["Ga", 0.8333, 0.1667, 0.4895], ["N", 0.1667, 0.6667, 0.4758], ["N", 0.3333, 1.0, 0.4758], ["N", 0.1667, 0.1667, 0.4758], ["N", 0.3333, 0.5, 0.4758], ["N", 0.5, 0.8333, 0.4758], ["N", 0.5, 0.3333, 0.4758], ["N", 0.6667, 0.6667, 0.4758], ["N", 0.8333, 1.0, 0.4758], ["N", 0.6667, 0.1667, 0.4758], ["N", 0.8333, 0.5, 0.4758], ["N", 0.0, 0.8333, 0.4758], ["N", 1.0, 0.3333, 0.4758], ["Ga", 0.1667, 0.6667, 0.4339], ["Ga", 0.3333, 1.0, 0.4339], ["Ga", 0.1667, 0.1667, 0.4339], ["Ga", 0.3333, 0.5, 0.4339], ["Ga", 0.5, 0.8333, 0.4339], ["Ga", 0.5, 0.3333, 0.4339], ["Ga", 0.6667, 0.6667, 0.4339], ["Ga", 0.8333, 1.0, 0.4339], ["Ga", 0.6667, 0.1667, 0.4339], ["Ga", 0.8333, 0.5, 0.4339], ["Ga", 0.0, 0.8333, 0.4339], ["Ga", 1.0, 0.3333, 0.4339], ["N", 0.0, 0.5, 0.4202], ["N", 0.1667, 0.8333, 0.4202], ["N", 0.0, 0.0, 0.4202], ["N", 0.1667, 0.3333, 0.4202], ["N", 0.3333, 0.6667, 0.4202], ["N", 0.3333, 0.1667, 0.4202], ["N", 0.5, 0.5, 0.4202], ["N", 0.6667, 0.8333, 0.4202], ["N", 0.5, 0.0, 0.4202], ["N", 0.6667, 0.3333, 0.4202], ["N", 0.8333, 0.6667, 0.4202], ["N", 0.8333, 0.1667, 0.4202], ["Ga", 0.0, 0.5, 0.3783], ["Ga", 0.1667, 0.8333, 0.3783], ["Ga", 0.0, 0.0, 0.3783], ["Ga", 0.1667, 0.3333, 0.3783], ["Ga", 0.3333, 0.6667, 0.3783], ["Ga", 0.3333, 0.1667, 0.3783], ["Ga", 0.5, 0.5, 0.3783], ["Ga", 0.6667, 0.8333, 0.3783], ["Ga", 0.5, 0.0, 0.3783], ["Ga", 0.6667, 0.3333, 0.3783], ["Ga", 0.8333, 0.6667, 0.3783], ["Ga", 0.8333, 0.1667, 0.3783], ["N", 0.1667, 0.6667, 0.3646], ["N", 0.3333, 1.0, 0.3646], ["N", 0.1667, 0.1667, 0.3646], ["N", 0.3333, 0.5, 0.3646], ["N", 0.5, 0.8333, 0.3646], ["N", 0.5, 0.3333, 0.3646], ["N", 0.6667, 0.6667, 0.3646], ["N", 0.8333, 1.0, 0.3646], ["N", 0.6667, 0.1667, 0.3646], ["N", 0.8333, 0.5, 0.3646], ["N", 0.0, 0.8333, 0.3646], ["N", 1.0, 0.3333, 0.3646], ["H", 0.3333, 1.0, 0.3428], ["H", 0.1667, 0.1667, 0.3428], ["H", 0.3333, 0.5, 0.3428], ["H", 0.5, 0.8333, 0.3428], ["H", 0.6667, 0.6667, 0.3428], ["H", 0.6667, 0.1667, 0.3428], ["H", 0.8333, 0.5, 0.3428], ["H", 0.0, 0.8333, 0.3428], ["H", 1.0, 0.3333, 0.3428], ["Ga", 0.9962, 0.4967, 0.9992], ["Ga", 0.1673, 0.8375, 0.0], ["Ga", 0.002, 0.0134, 0.9958], ["Ga", 0.1631, 0.3345, 0.0014], ["Ga", 0.3281, 0.6656, 0.0014], ["Ga", 0.3352, 0.1752, 0.0014], ["Ga", 0.4981, 0.5022, 0.0001], ["Ga", 0.6697, 0.8324, 0.0009], ["Ga", 0.4986, 0.9995, 0.0023], ["Ga", 0.6629, 0.332, 0.0019], ["Ga", 0.8348, 0.6633, 0.9997], ["Ga", 0.8249, 0.1634, 0.9984], ["N", 0.1612, 0.6663, 0.0139], ["N", 0.3339, 0.005, 0.0141], ["N", 0.163, 0.1685, 0.0146], ["N", 0.3316, 0.5013, 0.0141], ["N", 0.5001, 0.8298, 0.0142], ["N", 0.5018, 0.3411, 0.0151], ["N", 0.6689, 0.6662, 0.0134], ["N", 0.8333, 0.0016, 0.0125], ["N", 0.6644, 0.1641, 0.0146], ["N", 0.8317, 0.497, 0.0146], ["N", 0.9995, 0.8407, 0.0108], ["N", 0.991, 0.3288, 0.0136], ["Ga", 0.1653, 0.6662, 0.0555], ["Ga", 0.3333, 0.0009, 0.0558], ["Ga", 0.1653, 0.1662, 0.0557], ["Ga", 0.3333, 0.4999, 0.0558], ["Ga", 0.5003, 0.8324, 0.0559], ["Ga", 0.5004, 0.3347, 0.0561], ["Ga", 0.6671, 0.6662, 0.0554], ["Ga", 0.8346, 0.0011, 0.0548], ["Ga", 0.6674, 0.1665, 0.056], ["Ga", 0.8335, 0.4997, 0.0557], ["Ga", 0.9999, 0.8354, 0.0542], ["Ga", 0.9982, 0.3326, 0.0553], ["N", 0.0, 0.5, 0.0693], ["N", 0.1667, 0.8333, 0.0693], ["N", 0.0, 0.0, 0.0693], ["N", 0.1667, 0.3333, 0.0693], ["N", 0.3333, 0.6667, 0.0693], ["N", 0.3333, 0.1667, 0.0693], ["N", 0.5, 0.5, 0.0693], ["N", 0.6667, 0.8333, 0.0693], ["N", 0.5, 0.0, 0.0693], ["N", 0.6667, 0.3333, 0.0693], ["N", 0.8333, 0.6667, 0.0693], ["N", 0.8333, 0.1667, 0.0693], ["Ga", 0.0, 0.5, 0.1112], ["Ga", 0.1667, 0.8333, 0.1112], ["Ga", 0.0, 0.0, 0.1112], ["Ga", 0.1667, 0.3333, 0.1112], ["Ga", 0.3333, 0.6667, 0.1112], ["Ga", 0.3333, 0.1667, 0.1112], ["Ga", 0.5, 0.5, 0.1112], ["Ga", 0.6667, 0.8333, 0.1112], ["Ga", 0.5, 0.0, 0.1112], ["Ga", 0.6667, 0.3333, 0.1112], ["Ga", 0.8333, 0.6667, 0.1112], ["Ga", 0.8333, 0.1667, 0.1112], ["N", 0.1667, 0.6667, 0.1249], ["N", 0.3333, 1.0, 0.1249], ["N", 0.1667, 0.1667, 0.1249], ["N", 0.3333, 0.5, 0.1249], ["N", 0.5, 0.8333, 0.1249], ["N", 0.5, 0.3333, 0.1249], ["N", 0.6667, 0.6667, 0.1249], ["N", 0.8333, 1.0, 0.1249], ["N", 0.6667, 0.1667, 0.1249], ["N", 0.8333, 0.5, 0.1249], ["N", 0.0, 0.8333, 0.1249], ["N", 1.0, 0.3333, 0.1249], ["Ga", 0.1667, 0.6667, 0.1668], ["Ga", 0.3333, 1.0, 0.1668], ["Ga", 0.1667, 0.1667, 0.1668], ["Ga", 0.3333, 0.5, 0.1668], ["Ga", 0.5, 0.8333, 0.1668], ["Ga", 0.5, 0.3333, 0.1668], ["Ga", 0.6667, 0.6667, 0.1668], ["Ga", 0.8333, 1.0, 0.1668], ["Ga", 0.6667, 0.1667, 0.1668], ["Ga", 0.8333, 0.5, 0.1668], ["Ga", 0.0, 0.8333, 0.1668], ["Ga", 1.0, 0.3333, 0.1668], ["N", 0.0, 0.5, 0.1805], ["N", 0.1667, 0.8333, 0.1805], ["N", 0.0, 0.0, 0.1805], ["N", 0.1667, 0.3333, 0.1805], ["N", 0.3333, 0.6667, 0.1805], ["N", 0.3333, 0.1667, 0.1805], ["N", 0.5, 0.5, 0.1805], ["N", 0.6667, 0.8333, 0.1805], ["N", 0.5, 0.0, 0.1805], ["N", 0.6667, 0.3333, 0.1805], ["N", 0.8333, 0.6667, 0.1805], ["N", 0.8333, 0.1667, 0.1805], ["Ga", 0.0, 0.5, 0.2224], ["Ga", 0.1667, 0.8333, 0.2224], ["Ga", 0.0, 0.0, 0.2224], ["Ga", 0.1667, 0.3333, 0.2224], ["Ga", 0.3333, 0.6667, 0.2224], ["Ga", 0.3333, 0.1667, 0.2224], ["Ga", 0.5, 0.5, 0.2224], ["Ga", 0.6667, 0.8333, 0.2224], ["Ga", 0.5, 0.0, 0.2224], ["Ga", 0.6667, 0.3333, 0.2224], ["Ga", 0.8333, 0.6667, 0.2224], ["Ga", 0.8333, 0.1667, 0.2224], ["N", 0.1667, 0.6667, 0.2361], ["N", 0.3333, 1.0, 0.2361], ["N", 0.1667, 0.1667, 0.2361], ["N", 0.3333, 0.5, 0.2361], ["N", 0.5, 0.8333, 0.2361], ["N", 0.5, 0.3333, 0.2361], ["N", 0.6667, 0.6667, 0.2361], ["N", 0.8333, 1.0, 0.2361], ["N", 0.6667, 0.1667, 0.2361], ["N", 0.8333, 0.5, 0.2361], ["N", 0.0, 0.8333, 0.2361], ["N", 1.0, 0.3333, 0.2361], ["H", 0.3333, 1.0, 0.258], ["H", 0.1667, 0.1667, 0.258], ["H", 0.3333, 0.5, 0.258], ["H", 0.5, 0.8333, 0.258], ["H", 0.6667, 0.6667, 0.258], ["H", 0.6667, 0.1667, 0.258], ["H", 0.8333, 0.5, 0.258], ["H", 0.0, 0.8333, 0.258], ["H", 1.0, 0.3333, 0.258], ["O", 0.9737, 0.5037, 0.6392], ["O", 0.8774, 0.7887, 0.6844], ["O", 0.9692, 0.4843, 0.96], ["O", 0.5065, 0.0098, 0.7988], ["O", 0.1822, 0.2982, 0.9167], ["O", 0.9237, 0.8043, 0.882], ["Sc", 0.1544, 0.6268, 0.6639], ["O", 0.9414, 0.3135, 0.778], ["O", 0.8017, 0.1381, 0.9574], ["O", 0.4845, 0.9495, 0.9633], ["Sc", 0.2114, 0.1469, 0.935], ["O", 0.5364, 0.8775, 0.8475], ["Si", 0.0078, 0.438, 0.8024], ["O", 0.9922, 0.0025, 0.8421], ["O", 0.9823, 0.9738, 0.6416], ["Si", 0.7428, 0.6082, 0.7483], ["Sc", 0.6481, 0.9897, 0.6654], ["O", 0.7791, 0.1247, 0.6397], ["Sc", 0.3001, 0.5054, 0.9366], ["Si", 0.264, 0.3012, 0.7826], ["Si", 0.9974, 0.2513, 0.7527], ["O", 0.4532, 0.0718, 0.7396], ["O", 0.7447, 0.2989, 0.8645], ["O", 0.8285, 0.9946, 0.688], ["O", 0.9682, 0.2836, 0.8871], ["O", 0.8435, 0.6493, 0.6351], ["O", 0.2081, 0.8521, 0.6395], ["O", 0.3576, 0.4485, 0.7995], ["O", 0.81, 0.5166, 0.682], ["Si", 0.916, 0.6725, 0.6967], ["O", 0.151, 0.802, 0.8724], ["O", 0.2079, 0.8531, 0.9613], ["O", 0.1414, 0.2936, 0.6392], ["O", 0.5605, 0.1384, 0.9168], ["O", 0.0251, 0.0815, 0.9571], ["O", 0.2129, 0.2399, 0.8578], ["Si", 0.5576, 0.4865, 0.9005], ["O", 0.6258, 0.4452, 0.7461], ["Sc", 0.4035, 0.6868, 0.8836], ["Si", 0.8912, 0.5498, 0.9416], ["O", 0.2336, 0.025, 0.8342], ["O", 0.4993, 0.2533, 0.6996], ["O", 0.4911, 0.5579, 0.9613], ["Sc", 0.1872, 0.381, 0.8773], ["O", 0.494, 0.5007, 0.6376], ["Si", 0.4856, 0.1012, 0.7055], ["O", 0.0805, 0.1853, 0.6918], ["O", 0.695, 0.8322, 0.9599], ["O", 0.4344, 0.7264, 0.8019], ["Si", 0.153, 0.1156, 0.8355], ["Si", 0.6029, 0.6889, 0.9412], ["O", 0.2793, 0.0487, 0.9114], ["Sc", 0.4419, 0.3703, 0.7271], ["Si", 0.83, 0.5089, 0.6481], ["Si", 0.5557, 0.6498, 0.7164], ["O", 0.7876, 0.644, 0.7813], ["O", 0.5085, 0.3453, 0.9193], ["Sc", 0.9966, 0.2426, 0.9383], ["O", 0.8846, 0.6512, 0.7305], ["Sc", 0.4772, 0.1451, 0.7757], ["O", 0.0695, 0.7004, 0.6894], ["O", 0.3344, 0.354, 0.6805], ["Si", 0.4518, 0.8677, 0.8169], ["Si", 0.696, 0.9537, 0.8609], ["O", 0.1646, 0.3149, 0.7583], ["Si", 0.1775, 0.3213, 0.6725], ["Si", 0.4042, 0.0255, 0.9036], ["Si", 0.7535, 0.4474, 0.8588], ["Si", 0.3446, 0.9938, 0.6516], ["Si", 0.9964, 0.7086, 0.8859], ["O", 0.9596, 0.5539, 0.7985], ["O", 0.1737, 0.5247, 0.799], ["O", 0.483, 0.9868, 0.6399], ["O", 0.3332, 0.6678, 0.6408], ["O", 0.6133, 0.2739, 0.9653], ["O", 0.423, 0.5036, 0.8941], ["O", 0.9726, 0.3651, 0.8341], ["O", 0.6838, 0.3698, 0.6381], ["O", 0.9423, 0.2712, 0.7207], ["O", 0.9104, 0.5652, 0.8677], ["Sc", 0.5219, 0.3737, 0.6652], ["O", 0.7382, 0.8352, 0.8529], ["O", 0.6348, 0.4717, 0.8728], ["O", 0.7311, 0.4642, 0.8248], ["O", 0.8272, 0.6237, 0.9616], ["O", 0.3334, 0.2288, 0.9654], ["O", 0.3075, 0.6779, 0.9608], ["O", 0.41, 0.0118, 0.8693], ["O", 0.3168, 0.5602, 0.8473], ["O", 0.5724, 0.541, 0.6933], ["O", 0.147, 0.3804, 0.9641], ["O", 0.1939, 0.476, 0.6796], ["Si", 0.8545, 0.8914, 0.6632], ["O", 0.3654, 0.1452, 0.64], ["Si", 0.2663, 0.9174, 0.8512], ["O", 0.1604, 0.1762, 0.8036], ["Si", 0.8483, 0.6024, 0.8079], ["O", 0.366, 0.2515, 0.7675], ["O", 0.51, 0.7374, 0.9225], ["O", 0.3497, 0.9901, 0.6861], ["O", 0.6902, 0.7158, 0.7373], ["O", 0.7053, 0.8362, 0.6446], ["Si", 0.8883, 0.843, 0.8507], ["Sc", 0.6448, 0.9779, 0.9353], ["Sc", 0.4168, 0.5792, 0.6671], ["O", 0.7943, 0.1043, 0.8465], ["O", 0.9042, 0.7408, 0.828], ["O", 0.6688, 0.6269, 0.9184], ["O", 0.6181, 0.0898, 0.6962], ["O", 0.9983, 0.6647, 0.9185], ["O", 0.7706, 0.4171, 0.9224], ["Si", 0.8697, 0.2623, 0.8596], ["O", 0.2313, 0.5627, 0.9023], ["O", 0.9398, 0.083, 0.7436], ["Si", 0.6143, 0.2948, 0.932], ["O", 0.296, 0.8262, 0.8282], ["Si", 0.331, 0.8294, 0.9501], ["Si", 0.9359, 0.1234, 0.7094], ["Si", 0.3245, 0.5663, 0.8124], ["O", 0.5237, 0.7449, 0.6946], ["O", 0.3728, 0.8694, 0.9158], ["O", 0.6897, 0.9734, 0.8948], ["O", 0.4208, 0.5345, 0.7339]]}, "structure_after_r2scan": {"lattice_angstrom": [[9.567, 5.524, 0.0], [-9.567, 5.524, 0.0], [0.0, 0.0, 46.704]], "sites_fractional": [["Ga", 0.9988, 0.4974, 0.5988], ["Ga", 0.1696, 0.8349, 0.6004], ["Ga", 0.0012, 0.9999, 0.6024], ["Ga", 0.167, 0.3305, 0.6011], ["Ga", 0.3365, 0.668, 0.6012], ["Ga", 0.3364, 0.1645, 0.6007], ["Ga", 0.5007, 0.5018, 0.5991], ["Ga", 0.6776, 0.8351, 0.603], ["Ga", 0.5036, 0.9998, 0.6], ["Ga", 0.6664, 0.3334, 0.5988], ["Ga", 0.8366, 0.6678, 0.5971], ["Ga", 0.83, 0.1629, 0.6031], ["N", 0.1676, 0.6661, 0.5875], ["N", 0.3365, 0.9989, 0.5861], ["N", 0.1691, 0.1641, 0.5879], ["N", 0.3313, 0.4995, 0.5868], ["N", 0.5079, 0.8333, 0.5884], ["N", 0.4994, 0.333, 0.5867], ["N", 0.6687, 0.669, 0.5864], ["N", 0.8367, 0.0008, 0.5874], ["N", 0.6666, 0.1675, 0.5868], ["N", 0.8342, 0.4975, 0.5849], ["N", 0.0054, 0.8368, 0.5867], ["N", 0.9982, 0.3296, 0.588], ["Ga", 0.1671, 0.667, 0.5453], ["Ga", 0.3339, 0.0001, 0.5449], ["Ga", 0.1667, 0.1658, 0.5458], ["Ga", 0.3324, 0.4997, 0.5453], ["Ga", 0.5019, 0.8333, 0.5459], ["Ga", 0.4996, 0.333, 0.545], ["Ga", 0.6666, 0.6679, 0.5449], ["Ga", 0.8337, 0.0, 0.5459], ["Ga", 0.6671, 0.1667, 0.5452], ["Ga", 0.8334, 0.4993, 0.544], ["Ga", 0.0017, 0.8352, 0.5451], ["Ga", 0.9992, 0.3319, 0.5458], ["N", 0.0, 0.5, 0.5314], ["N", 0.1667, 0.8333, 0.5314], ["N", 0.0, 0.0, 0.5314], ["N", 0.1667, 0.3333, 0.5314], ["N", 0.3333, 0.6667, 0.5314], ["N", 0.3333, 0.1667, 0.5314], ["N", 0.5, 0.5, 0.5314], ["N", 0.6667, 0.8333, 0.5314], ["N", 0.5, 0.0, 0.5314], ["N", 0.6667, 0.3333, 0.5314], ["N", 0.8333, 0.6667, 0.5314], ["N", 0.8333, 0.1667, 0.5314], ["Ga", 0.0, 0.5, 0.4895], ["Ga", 0.1667, 0.8333, 0.4895], ["Ga", 0.0, 0.0, 0.4895], ["Ga", 0.1667, 0.3333, 0.4895], ["Ga", 0.3333, 0.6667, 0.4895], ["Ga", 0.3333, 0.1667, 0.4895], ["Ga", 0.5, 0.5, 0.4895], ["Ga", 0.6667, 0.8333, 0.4895], ["Ga", 0.5, 0.0, 0.4895], ["Ga", 0.6667, 0.3333, 0.4895], ["Ga", 0.8333, 0.6667, 0.4895], ["Ga", 0.8333, 0.1667, 0.4895], ["N", 0.1667, 0.6667, 0.4758], ["N", 0.3333, 1.0, 0.4758], ["N", 0.1667, 0.1667, 0.4758], ["N", 0.3333, 0.5, 0.4758], ["N", 0.5, 0.8333, 0.4758], ["N", 0.5, 0.3333, 0.4758], ["N", 0.6667, 0.6667, 0.4758], ["N", 0.8333, 1.0, 0.4758], ["N", 0.6667, 0.1667, 0.4758], ["N", 0.8333, 0.5, 0.4758], ["N", 0.0, 0.8333, 0.4758], ["N", 1.0, 0.3333, 0.4758], ["Ga", 0.1667, 0.6667, 0.4339], ["Ga", 0.3333, 1.0, 0.4339], ["Ga", 0.1667, 0.1667, 0.4339], ["Ga", 0.3333, 0.5, 0.4339], ["Ga", 0.5, 0.8333, 0.4339], ["Ga", 0.5, 0.3333, 0.4339], ["Ga", 0.6667, 0.6667, 0.4339], ["Ga", 0.8333, 1.0, 0.4339], ["Ga", 0.6667, 0.1667, 0.4339], ["Ga", 0.8333, 0.5, 0.4339], ["Ga", 0.0, 0.8333, 0.4339], ["Ga", 1.0, 0.3333, 0.4339], ["N", 0.0, 0.5, 0.4202], ["N", 0.1667, 0.8333, 0.4202], ["N", 0.0, 0.0, 0.4202], ["N", 0.1667, 0.3333, 0.4202], ["N", 0.3333, 0.6667, 0.4202], ["N", 0.3333, 0.1667, 0.4202], ["N", 0.5, 0.5, 0.4202], ["N", 0.6667, 0.8333, 0.4202], ["N", 0.5, 0.0, 0.4202], ["N", 0.6667, 0.3333, 0.4202], ["N", 0.8333, 0.6667, 0.4202], ["N", 0.8333, 0.1667, 0.4202], ["Ga", 0.0, 0.5, 0.3783], ["Ga", 0.1667, 0.8333, 0.3783], ["Ga", 0.0, 0.0, 0.3783], ["Ga", 0.1667, 0.3333, 0.3783], ["Ga", 0.3333, 0.6667, 0.3783], ["Ga", 0.3333, 0.1667, 0.3783], ["Ga", 0.5, 0.5, 0.3783], ["Ga", 0.6667, 0.8333, 0.3783], ["Ga", 0.5, 0.0, 0.3783], ["Ga", 0.6667, 0.3333, 0.3783], ["Ga", 0.8333, 0.6667, 0.3783], ["Ga", 0.8333, 0.1667, 0.3783], ["N", 0.1667, 0.6667, 0.3646], ["N", 0.3333, 1.0, 0.3646], ["N", 0.1667, 0.1667, 0.3646], ["N", 0.3333, 0.5, 0.3646], ["N", 0.5, 0.8333, 0.3646], ["N", 0.5, 0.3333, 0.3646], ["N", 0.6667, 0.6667, 0.3646], ["N", 0.8333, 1.0, 0.3646], ["N", 0.6667, 0.1667, 0.3646], ["N", 0.8333, 0.5, 0.3646], ["N", 0.0, 0.8333, 0.3646], ["N", 1.0, 0.3333, 0.3646], ["H", 0.3333, 1.0, 0.3428], ["H", 0.1667, 0.1667, 0.3428], ["H", 0.3333, 0.5, 0.3428], ["H", 0.5, 0.8333, 0.3428], ["H", 0.6667, 0.6667, 0.3428], ["H", 0.6667, 0.1667, 0.3428], ["H", 0.8333, 0.5, 0.3428], ["H", 0.0, 0.8333, 0.3428], ["H", 1.0, 0.3333, 0.3428], ["Ga", 0.9947, 0.4971, 0.9993], ["Ga", 0.1665, 0.8369, 0.0002], ["Ga", 0.0009, 0.012, 0.9961], ["Ga", 0.161, 0.3343, 0.0015], ["Ga", 0.3274, 0.6661, 0.0011], ["Ga", 0.3339, 0.1749, 0.0016], ["Ga", 0.4966, 0.5028, 0.9999], ["Ga", 0.6687, 0.8325, 0.0007], ["Ga", 0.4975, 0.9996, 0.0019], ["Ga", 0.6613, 0.3315, 0.0016], ["Ga", 0.8328, 0.6624, 0.9997], ["Ga", 0.8236, 0.1629, 0.9985], ["N", 0.1608, 0.6661, 0.0139], ["N", 0.3332, 0.0047, 0.0141], ["N", 0.1617, 0.1685, 0.0146], ["N", 0.3301, 0.5014, 0.0139], ["N", 0.4994, 0.8301, 0.014], ["N", 0.5008, 0.3415, 0.0149], ["N", 0.6673, 0.6662, 0.0134], ["N", 0.8325, 0.0012, 0.0126], ["N", 0.6631, 0.1638, 0.0145], ["N", 0.8301, 0.4967, 0.0146], ["N", 0.9984, 0.8396, 0.0109], ["N", 0.9897, 0.3291, 0.0137], ["Ga", 0.1653, 0.6662, 0.0556], ["Ga", 0.3334, 0.0008, 0.0558], ["Ga", 0.1652, 0.1663, 0.0557], ["Ga", 0.3331, 0.5, 0.0557], ["Ga", 0.5002, 0.8326, 0.0558], ["Ga", 0.5003, 0.3349, 0.056], ["Ga", 0.6669, 0.6662, 0.0554], ["Ga", 0.8344, 0.001, 0.0548], ["Ga", 0.6671, 0.1664, 0.0559], ["Ga", 0.8332, 0.4995, 0.0557], ["Ga", 0.9997, 0.8352, 0.0543], ["Ga", 0.9978, 0.3326, 0.0553], ["N", 0.0, 0.5, 0.0693], ["N", 0.1667, 0.8333, 0.0693], ["N", 0.0, 0.0, 0.0693], ["N", 0.1667, 0.3333, 0.0693], ["N", 0.3333, 0.6667, 0.0693], ["N", 0.3333, 0.1667, 0.0693], ["N", 0.5, 0.5, 0.0693], ["N", 0.6667, 0.8333, 0.0693], ["N", 0.5, 0.0, 0.0693], ["N", 0.6667, 0.3333, 0.0693], ["N", 0.8333, 0.6667, 0.0693], ["N", 0.8333, 0.1667, 0.0693], ["Ga", 0.0, 0.5, 0.1112], ["Ga", 0.1667, 0.8333, 0.1112], ["Ga", 0.0, 0.0, 0.1112], ["Ga", 0.1667, 0.3333, 0.1112], ["Ga", 0.3333, 0.6667, 0.1112], ["Ga", 0.3333, 0.1667, 0.1112], ["Ga", 0.5, 0.5, 0.1112], ["Ga", 0.6667, 0.8333, 0.1112], ["Ga", 0.5, 0.0, 0.1112], ["Ga", 0.6667, 0.3333, 0.1112], ["Ga", 0.8333, 0.6667, 0.1112], ["Ga", 0.8333, 0.1667, 0.1112], ["N", 0.1667, 0.6667, 0.1249], ["N", 0.3333, 1.0, 0.1249], ["N", 0.1667, 0.1667, 0.1249], ["N", 0.3333, 0.5, 0.1249], ["N", 0.5, 0.8333, 0.1249], ["N", 0.5, 0.3333, 0.1249], ["N", 0.6667, 0.6667, 0.1249], ["N", 0.8333, 1.0, 0.1249], ["N", 0.6667, 0.1667, 0.1249], ["N", 0.8333, 0.5, 0.1249], ["N", 0.0, 0.8333, 0.1249], ["N", 1.0, 0.3333, 0.1249], ["Ga", 0.1667, 0.6667, 0.1668], ["Ga", 0.3333, 1.0, 0.1668], ["Ga", 0.1667, 0.1667, 0.1668], ["Ga", 0.3333, 0.5, 0.1668], ["Ga", 0.5, 0.8333, 0.1668], ["Ga", 0.5, 0.3333, 0.1668], ["Ga", 0.6667, 0.6667, 0.1668], ["Ga", 0.8333, 1.0, 0.1668], ["Ga", 0.6667, 0.1667, 0.1668], ["Ga", 0.8333, 0.5, 0.1668], ["Ga", 0.0, 0.8333, 0.1668], ["Ga", 1.0, 0.3333, 0.1668], ["N", 0.0, 0.5, 0.1805], ["N", 0.1667, 0.8333, 0.1805], ["N", 0.0, 0.0, 0.1805], ["N", 0.1667, 0.3333, 0.1805], ["N", 0.3333, 0.6667, 0.1805], ["N", 0.3333, 0.1667, 0.1805], ["N", 0.5, 0.5, 0.1805], ["N", 0.6667, 0.8333, 0.1805], ["N", 0.5, 0.0, 0.1805], ["N", 0.6667, 0.3333, 0.1805], ["N", 0.8333, 0.6667, 0.1805], ["N", 0.8333, 0.1667, 0.1805], ["Ga", 0.0, 0.5, 0.2224], ["Ga", 0.1667, 0.8333, 0.2224], ["Ga", 0.0, 0.0, 0.2224], ["Ga", 0.1667, 0.3333, 0.2224], ["Ga", 0.3333, 0.6667, 0.2224], ["Ga", 0.3333, 0.1667, 0.2224], ["Ga", 0.5, 0.5, 0.2224], ["Ga", 0.6667, 0.8333, 0.2224], ["Ga", 0.5, 0.0, 0.2224], ["Ga", 0.6667, 0.3333, 0.2224], ["Ga", 0.8333, 0.6667, 0.2224], ["Ga", 0.8333, 0.1667, 0.2224], ["N", 0.1667, 0.6667, 0.2361], ["N", 0.3333, 1.0, 0.2361], ["N", 0.1667, 0.1667, 0.2361], ["N", 0.3333, 0.5, 0.2361], ["N", 0.5, 0.8333, 0.2361], ["N", 0.5, 0.3333, 0.2361], ["N", 0.6667, 0.6667, 0.2361], ["N", 0.8333, 1.0, 0.2361], ["N", 0.6667, 0.1667, 0.2361], ["N", 0.8333, 0.5, 0.2361], ["N", 0.0, 0.8333, 0.2361], ["N", 1.0, 0.3333, 0.2361], ["H", 0.3333, 1.0, 0.258], ["H", 0.1667, 0.1667, 0.258], ["H", 0.3333, 0.5, 0.258], ["H", 0.5, 0.8333, 0.258], ["H", 0.6667, 0.6667, 0.258], ["H", 0.6667, 0.1667, 0.258], ["H", 0.8333, 0.5, 0.258], ["H", 0.0, 0.8333, 0.258], ["H", 1.0, 0.3333, 0.258], ["O", 0.9756, 0.5077, 0.6398], ["O", 0.8799, 0.7956, 0.6841], ["O", 0.9684, 0.4898, 0.9603], ["O", 0.49, 0.9981, 0.7997], ["O", 0.1765, 0.2936, 0.9164], ["O", 0.9034, 0.7944, 0.8827], ["Sc", 0.1561, 0.6319, 0.6643], ["O", 0.9344, 0.321, 0.7756], ["O", 0.799, 0.1345, 0.9577], ["O", 0.4824, 0.9493, 0.9629], ["Sc", 0.2103, 0.1453, 0.9349], ["O", 0.527, 0.8706, 0.8488], ["Si", 0.0003, 0.4423, 0.8006], ["O", 0.9981, 0.0053, 0.8455], ["O", 0.9826, 0.9792, 0.6412], ["Si", 0.7428, 0.6239, 0.7484], ["Sc", 0.6466, 0.9931, 0.6658], ["O", 0.7793, 0.1273, 0.6399], ["Sc", 0.2931, 0.5014, 0.9365], ["Si", 0.2526, 0.2976, 0.7821], ["Si", 0.9916, 0.2582, 0.751], ["O", 0.4471, 0.0697, 0.7399], ["O", 0.739, 0.2994, 0.8635], ["O", 0.8287, 0.9993, 0.6873], ["O", 0.9659, 0.2812, 0.8837], ["O", 0.8453, 0.6521, 0.6352], ["O", 0.208, 0.854, 0.6399], ["O", 0.3478, 0.443, 0.7994], ["O", 0.8095, 0.5222, 0.6824], ["Si", 0.9163, 0.6788, 0.6969], ["O", 0.139, 0.811, 0.8722], ["O", 0.2064, 0.8536, 0.9615], ["O", 0.1506, 0.3049, 0.6393], ["O", 0.556, 0.1375, 0.9162], ["O", 0.0235, 0.0781, 0.9573], ["O", 0.2229, 0.2428, 0.8568], ["Si", 0.5533, 0.4841, 0.9005], ["O", 0.6237, 0.4629, 0.7463], ["Sc", 0.3991, 0.6808, 0.8829], ["Si", 0.8871, 0.5503, 0.9416], ["O", 0.2359, 0.0254, 0.8311], ["O", 0.4997, 0.2595, 0.7008], ["O", 0.4858, 0.5582, 0.961], ["Sc", 0.1827, 0.3752, 0.8767], ["O", 0.496, 0.5044, 0.6378], ["Si", 0.4855, 0.1069, 0.706], ["O", 0.0818, 0.1898, 0.6913], ["O", 0.6907, 0.8304, 0.9598], ["O", 0.4284, 0.7205, 0.8028], ["Si", 0.1541, 0.1162, 0.8351], ["Si", 0.5986, 0.6885, 0.9408], ["O", 0.2756, 0.0483, 0.9107], ["Sc", 0.4421, 0.3805, 0.7277], ["Si", 0.8318, 0.5125, 0.6485], ["Si", 0.5562, 0.6622, 0.7161], ["O", 0.7888, 0.6593, 0.7814], ["O", 0.5047, 0.344, 0.9197], ["Sc", 0.9929, 0.2324, 0.9387], ["O", 0.8841, 0.6629, 0.7306], ["Sc", 0.433, 0.1135, 0.7769], ["O", 0.069, 0.7036, 0.6899], ["O", 0.338, 0.361, 0.6813], ["Si", 0.4412, 0.8584, 0.8181], ["Si", 0.691, 0.9543, 0.8604], ["O", 0.1572, 0.3174, 0.7581], ["Si", 0.1814, 0.328, 0.6728], ["Si", 0.3999, 0.0247, 0.9029], ["Si", 0.7496, 0.449, 0.8581], ["Si", 0.3446, 0.9967, 0.6518], ["Si", 0.9865, 0.7084, 0.886], ["O", 0.9567, 0.5618, 0.7973], ["O", 0.1669, 0.5246, 0.7985], ["O", 0.4825, 0.9883, 0.6401], ["O", 0.3325, 0.6701, 0.6406], ["O", 0.6115, 0.2705, 0.9652], ["O", 0.419, 0.5015, 0.8942], ["O", 0.9579, 0.363, 0.8313], ["O", 0.6851, 0.3736, 0.6385], ["O", 0.9422, 0.2782, 0.7186], ["O", 0.9064, 0.5646, 0.8679], ["Sc", 0.528, 0.3842, 0.6663], ["O", 0.7361, 0.8397, 0.8514], ["O", 0.6297, 0.4694, 0.8728], ["O", 0.7297, 0.4726, 0.8244], ["O", 0.8199, 0.6213, 0.9616], ["O", 0.332, 0.225, 0.9654], ["O", 0.3064, 0.6784, 0.9605], ["O", 0.4035, 0.0115, 0.8685], ["O", 0.3059, 0.5524, 0.8472], ["O", 0.5748, 0.5538, 0.6931], ["O", 0.1408, 0.3752, 0.964], ["O", 0.1956, 0.4815, 0.6801], ["Si", 0.8548, 0.8958, 0.6626], ["O", 0.3645, 0.1465, 0.64], ["Si", 0.2592, 0.9161, 0.8506], ["O", 0.1486, 0.172, 0.8033], ["Si", 0.8463, 0.6103, 0.8073], ["O", 0.3547, 0.2488, 0.7668], ["O", 0.5104, 0.7412, 0.9216], ["O", 0.3504, 0.9958, 0.6863], ["O", 0.6907, 0.7316, 0.7371], ["O", 0.7053, 0.8384, 0.6443], ["Si", 0.8847, 0.8446, 0.8512], ["Sc", 0.6411, 0.9753, 0.9346], ["Sc", 0.4188, 0.5853, 0.667], ["O", 0.7818, 0.1022, 0.8446], ["O", 0.906, 0.7465, 0.8284], ["O", 0.6637, 0.6249, 0.9183], ["O", 0.6178, 0.0952, 0.6967], ["O", 0.9931, 0.6664, 0.9186], ["O", 0.7673, 0.4165, 0.9227], ["Si", 0.8624, 0.2614, 0.8573], ["O", 0.2278, 0.5592, 0.9023], ["O", 0.9344, 0.0897, 0.7426], ["Si", 0.6109, 0.2932, 0.9319], ["O", 0.2854, 0.8139, 0.8301], ["Si", 0.3285, 0.8296, 0.9497], ["Si", 0.9356, 0.1291, 0.7082], ["Si", 0.3149, 0.5603, 0.8123], ["O", 0.5242, 0.756, 0.6938], ["O", 0.3681, 0.869, 0.9154], ["O", 0.6943, 0.9793, 0.8944], ["O", 0.42, 0.5456, 0.7331]]}, "definitions": "The barrier for holes is the channel's valence edge less the insulator's, and that for electrons is the insulator's conduction edge less the channel's. By our own rule, the glass's valence edge passes over one filled level for every 20 anions, which in oxides usually puts it 0.2 to 0.7 eV under the highest, and with nitrogen can put it further. Its conduction edge passes over up to as many empty levels that are spread over fewer than ten atoms.", "run_times": ["r²SCAN and HSE06 on the channel's crystal (4 atoms): 11 s on 16 vCPUs (Intel Xeon).", "melt, quench and vibrations of the glass with PET-MAD, 6 runs (114 atoms): 978 to 2,525 s each on 4 vCPUs (AMD EPYC, Intel Xeon).", "r²SCAN relaxation of the glass in the DFT code, 6 runs (114 atoms): 125 to 663 s each on 16 vCPUs (AMD EPYC, Intel Xeon).", "levels of the glass in the DFT code, once with HSE06 and twice with dielectric-dependent PBE0, 6 runs (114 atoms): 268 to 544 s each on 16 vCPUs (AMD EPYC, Intel Xeon).", "melt and quench of the insulator on the channel with PET-MAD, 10 runs (291 atoms): 796 to 1,895 s each on 16 vCPUs (AMD EPYC, Intel Xeon).", "r²SCAN relaxation of the stack in the DFT code, 10 runs (381 atoms): 300 to 758 s each on 16 vCPUs (AMD EPYC)."]}